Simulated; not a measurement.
{"series": "Ions by the loss of Br from HfCl₄₋ₙBrₙ, in the gas", "what_changes": "the number of Cl ligands that Br replaces, n", "about": "These values are gathered from the members' own records, and the series may have further members that aren't given here. A pair of members is compared in the methods that have both. The methods disagree on it if two put it in opposite orders, each by more than any stated margin, and it's otherwise too close to tell if one is within that margin. Signs are counted likewise. A percentage is null where the mean size is within the margin. Agreement between methods doesn't show that they're right.", "quantities": [{"quantity": "the threshold at 0 K of dissociative attachment, with the electron on what is lost, in eV", "methods_and_checks": ["A threshold is the least energy that an electron has to bring for the parts at rest, with no barrier or resonance calculated, and a negative one means that the step gives out energy. Single points in PySCF, in a triple-zeta basis with diffuse functions (quadruple zeta for CCSD(T)), on ωB97X-D3(BJ) structures, with a shared spin–orbit shift and, unless the value is vertical, zero-point energy. A member may never have been made. Each ion has the lowest form that any start reached. Other isomers weren't searched for, and may lie lower. Thresholds of attachment aren't checked against measurements."], "members": [{"member": "e⁻ + HfCl3Br → HfCl3 + Br⁻", "ωB97M-V": 1.22, "PBE0-D3(BJ)": 1.25, "r²SCAN-D4": 1.25, "B2GP-PLYP-D3(BJ)": 1.37, "CCSD(T)": 1.24}, {"member": "e⁻ + HfCl2Br2 → HfCl2Br + Br⁻", "ωB97M-V": 1.21, "PBE0-D3(BJ)": 1.25, "r²SCAN-D4": 1.24, "B2GP-PLYP-D3(BJ)": 1.38, "CCSD(T)": 1.24}, {"member": "e⁻ + HfClBr3 → HfClBr2 + Br⁻", "ωB97M-V": 1.21, "PBE0-D3(BJ)": 1.25, "r²SCAN-D4": 1.24, "B2GP-PLYP-D3(BJ)": 1.39, "CCSD(T)": 1.24}, {"member": "e⁻ + HfBr4 → HfBr3 + Br⁻", "ωB97M-V": 1.2, "PBE0-D3(BJ)": 1.25, "r²SCAN-D4": 1.24, "B2GP-PLYP-D3(BJ)": 1.39, "CCSD(T)": 1.24}], "agreement": {"margin": 0.05, "all methods": {"on_each_member's_sign": {"agree": 4, "disagree": 0}, "on_each_pair's_order": {"agree": 0, "disagree": 0, "too_close_to_tell": 6}}, "PBE0-D3(BJ) against ωB97M-V": {"on_each_member's_sign": {"agree": 4, "disagree": 0}, "on_each_pair's_order": {"agree": 0, "disagree": 0, "too_close_to_tell": 6}, "mean_difference": 0.04, "mean_absolute_difference_as_percent_of_the_mean_size": 3.3, "mean_absolute_difference_in_changes_between_members_as_percent_of_their_mean_size": null}, "r²SCAN-D4 against ωB97M-V": {"on_each_member's_sign": {"agree": 4, "disagree": 0}, "on_each_pair's_order": {"agree": 0, "disagree": 0, "too_close_to_tell": 6}, "mean_difference": 0.0325, "mean_absolute_difference_as_percent_of_the_mean_size": 2.7, "mean_absolute_difference_in_changes_between_members_as_percent_of_their_mean_size": null}, "B2GP-PLYP-D3(BJ) against ωB97M-V": {"on_each_member's_sign": {"agree": 4, "disagree": 0}, "on_each_pair's_order": {"agree": 0, "disagree": 0, "too_close_to_tell": 6}, "mean_difference": 0.172, "mean_absolute_difference_as_percent_of_the_mean_size": 14.3, "mean_absolute_difference_in_changes_between_members_as_percent_of_their_mean_size": null}, "CCSD(T) against ωB97M-V": {"on_each_member's_sign": {"agree": 4, "disagree": 0}, "on_each_pair's_order": {"agree": 0, "disagree": 0, "too_close_to_tell": 6}, "mean_difference": 0.03, "mean_absolute_difference_as_percent_of_the_mean_size": 2.5, "mean_absolute_difference_in_changes_between_members_as_percent_of_their_mean_size": null}}}, {"quantity": "the threshold at 0 K of dissociative ionisation, in eV", "methods_and_checks": ["A threshold is the least energy that an electron has to bring for the parts at rest, with no barrier or resonance calculated, and a negative one means that the step gives out energy. Single points in PySCF, in a triple-zeta basis with diffuse functions (quadruple zeta for CCSD(T)), on ωB97X-D3(BJ) structures, with a shared spin–orbit shift and, unless the value is vertical, zero-point energy. A member may never have been made. Each ion has the lowest form that any start reached. Other isomers weren't searched for, and may lie lower. The check that follows covers only the members that are marked as within it. On 16 measured thresholds of dissociative ionisation (of halomethanes, three hydrides and three carbonyls), ωB97M-V is off by a mean of 0.25 eV (2.1%), which passes the limit of 3% that was set beforehand, as do its trends."], "members": [{"member": "e⁻ + HfCl3Br → HfCl3⁺ + Br + 2 e⁻", "ωB97M-V": 12.23, "PBE0-D3(BJ)": 12.26, "r²SCAN-D4": 12.35, "B2GP-PLYP-D3(BJ)": 12.36, "CCSD(T)": 12.31}, {"member": "e⁻ + HfCl2Br2 → HfCl2Br⁺ + Br + 2 e⁻", "ωB97M-V": 12.16, "PBE0-D3(BJ)": 12.19, "r²SCAN-D4": 12.28, "B2GP-PLYP-D3(BJ)": 12.28, "CCSD(T)": 12.23}, {"member": "e⁻ + HfClBr3 → HfClBr2⁺ + Br + 2 e⁻", "ωB97M-V": 12.1, "PBE0-D3(BJ)": 12.12, "r²SCAN-D4": 12.21, "B2GP-PLYP-D3(BJ)": 12.21, "CCSD(T)": 12.17}, {"member": "e⁻ + HfBr4 → HfBr3⁺ + Br + 2 e⁻", "ωB97M-V": 12.05, "PBE0-D3(BJ)": 12.05, "r²SCAN-D4": 12.14, "B2GP-PLYP-D3(BJ)": 12.13, "CCSD(T)": 12.1}], "agreement": {"margin": 0.05, "all methods": {"on_each_member's_sign": {"agree": 4, "disagree": 0}, "on_each_pair's_order": {"agree": 5, "disagree": 0, "too_close_to_tell": 1}}, "PBE0-D3(BJ) against ωB97M-V": {"on_each_member's_sign": {"agree": 4, "disagree": 0}, "on_each_pair's_order": {"agree": 5, "disagree": 0, "too_close_to_tell": 1}, "mean_difference": 0.02, "mean_absolute_difference_as_percent_of_the_mean_size": 0.2, "mean_absolute_difference_in_changes_between_members_as_percent_of_their_mean_size": 16.7}, "r²SCAN-D4 against ωB97M-V": {"on_each_member's_sign": {"agree": 4, "disagree": 0}, "on_each_pair's_order": {"agree": 5, "disagree": 0, "too_close_to_tell": 1}, "mean_difference": 0.11, "mean_absolute_difference_as_percent_of_the_mean_size": 0.9, "mean_absolute_difference_in_changes_between_members_as_percent_of_their_mean_size": 16.7}, "B2GP-PLYP-D3(BJ) against ωB97M-V": {"on_each_member's_sign": {"agree": 4, "disagree": 0}, "on_each_pair's_order": {"agree": 5, "disagree": 0, "too_close_to_tell": 1}, "mean_difference": 0.11, "mean_absolute_difference_as_percent_of_the_mean_size": 0.9, "mean_absolute_difference_in_changes_between_members_as_percent_of_their_mean_size": 26.7}, "CCSD(T) against ωB97M-V": {"on_each_member's_sign": {"agree": 4, "disagree": 0}, "on_each_pair's_order": {"agree": 5, "disagree": 0, "too_close_to_tell": 1}, "mean_difference": 0.0675, "mean_absolute_difference_as_percent_of_the_mean_size": 0.6, "mean_absolute_difference_in_changes_between_members_as_percent_of_their_mean_size": 15.0}}}, {"quantity": "the threshold at 0 K of dissociative attachment, with the electron on what remains, in eV", "methods_and_checks": ["A threshold is the least energy that an electron has to bring for the parts at rest, with no barrier or resonance calculated, and a negative one means that the step gives out energy. Single points in PySCF, in a triple-zeta basis with diffuse functions (quadruple zeta for CCSD(T)), on ωB97X-D3(BJ) structures, with a shared spin–orbit shift and, unless the value is vertical, zero-point energy. A member may never have been made. Each ion has the lowest form that any start reached. Other isomers weren't searched for, and may lie lower. Thresholds of attachment aren't checked against measurements."], "members": [{"member": "e⁻ + HfCl3Br → HfCl3⁻ + Br", "ωB97M-V": 3.11, "PBE0-D3(BJ)": 3.31, "r²SCAN-D4": 3.47, "B2GP-PLYP-D3(BJ)": 3.28, "CCSD(T)": 3.06}, {"member": "e⁻ + HfCl2Br2 → HfCl2Br⁻ + Br", "ωB97M-V": 3.09, "PBE0-D3(BJ)": 3.3, "r²SCAN-D4": 3.46, "B2GP-PLYP-D3(BJ)": 3.27, "CCSD(T)": 3.04}, {"member": "e⁻ + HfClBr3 → HfClBr2⁻ + Br", "ωB97M-V": 3.07, "PBE0-D3(BJ)": 3.29, "r²SCAN-D4": 3.44, "B2GP-PLYP-D3(BJ)": 3.27, "CCSD(T)": 3.02}, {"member": "e⁻ + HfBr4 → HfBr3⁻ + Br", "ωB97M-V": 3.05, "PBE0-D3(BJ)": 3.28, "r²SCAN-D4": 3.36, "B2GP-PLYP-D3(BJ)": 3.27, "CCSD(T)": 3.0}], "agreement": {"margin": 0.05, "all methods": {"on_each_member's_sign": {"agree": 4, "disagree": 0}, "on_each_pair's_order": {"agree": 0, "disagree": 0, "too_close_to_tell": 6}}, "PBE0-D3(BJ) against ωB97M-V": {"on_each_member's_sign": {"agree": 4, "disagree": 0}, "on_each_pair's_order": {"agree": 0, "disagree": 0, "too_close_to_tell": 6}, "mean_difference": 0.215, "mean_absolute_difference_as_percent_of_the_mean_size": 7.0, "mean_absolute_difference_in_changes_between_members_as_percent_of_their_mean_size": null}, "r²SCAN-D4 against ωB97M-V": {"on_each_member's_sign": {"agree": 4, "disagree": 0}, "on_each_pair's_order": {"agree": 1, "disagree": 0, "too_close_to_tell": 5}, "mean_difference": 0.353, "mean_absolute_difference_as_percent_of_the_mean_size": 11.4, "mean_absolute_difference_in_changes_between_members_as_percent_of_their_mean_size": null}, "B2GP-PLYP-D3(BJ) against ωB97M-V": {"on_each_member's_sign": {"agree": 4, "disagree": 0}, "on_each_pair's_order": {"agree": 0, "disagree": 0, "too_close_to_tell": 6}, "mean_difference": 0.193, "mean_absolute_difference_as_percent_of_the_mean_size": 6.3, "mean_absolute_difference_in_changes_between_members_as_percent_of_their_mean_size": null}, "CCSD(T) against ωB97M-V": {"on_each_member's_sign": {"agree": 4, "disagree": 0}, "on_each_pair's_order": {"agree": 1, "disagree": 0, "too_close_to_tell": 5}, "mean_difference": -0.05, "mean_absolute_difference_as_percent_of_the_mean_size": 1.6, "mean_absolute_difference_in_changes_between_members_as_percent_of_their_mean_size": null}}}]}